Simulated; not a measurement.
{"formula": "NaY(SeO3)2", "space_group": "Pna2_1", "property": "elastic stiffness", "method": {"name": "r²SCAN, from the stresses under strains of about 1% with the atoms relaxed, at 0 K", "program": "dft", "known_error": "In our tests of r²SCAN on semiconductors and insulators without moments, the bulk modulus was typically 6% from the measured one (167 crystals), and the shear modulus 4%, mostly too high (57)."}, "notes": ["The constants are the independent ones, in Voigt's notation, with x along a and y in the plane of a and b.", "The first three moduli are a polycrystal's, as Hill's means of Reuss's and Voigt's bounds, and they give the sound speeds and the Debye temperature. The hydrostatic bulk modulus is a single crystal's, in the limit of zero pressure. The minimum conductivity is Cahill's estimate of what vibrations alone would carry in the same solid fully disordered, at high temperature, and isn't the crystal's.", "An elastically stable crystal can still have unstable vibrations.", "The remaining notes are on the crystal's structure and ground state.", "The gap in r²SCAN is typically 20 to 30% too narrow, by our tests."], "values": {"bulk_modulus_GPa": 39.5, "shear_modulus_GPa": 23.4, "young_modulus_GPa": 58.6, "poisson_ratio": 0.25, "elastically_stable": true, "elastic_constants_GPa": {"C11": 61.0, "C12": 32.8, "C13": 29.3, "C22": 49.7, "C23": 14.6, "C33": 104, "C44": 23.1, "C55": 28.6, "C66": 30.0}, "density_g_per_cm3": 4.13, "hydrostatic_bulk_modulus_GPa": 38.1, "bulk_modulus_bounds_GPa": [38.1, 40.9], "shear_modulus_bounds_GPa": [21.3, 25.6], "universal_anisotropy_index": 1.1, "bulk_over_shear_modulus": 1.69, "young_moduli_along_x_y_z_GPa": [35.5, 32.0, 90.2], "linear_compressibilities_along_x_y_z_per_TPa": [5.67, 14.6, 5.95], "longitudinal_sound_speed_km_per_s": 4.14, "transverse_sound_speed_km_per_s": 2.38, "mean_sound_speed_km_per_s": 2.64, "debye_temperature_K": 321, "minimum_lattice_thermal_conductivity_W_per_m_K": 0.82}, "measured": ["Measured: density 4.132 g/cm³ (single crystal, calculated from X-ray cell, X-ray diffraction)."], "structure": {"cell": {"a": 12.778, "b": 8.523, "c": 5.398}, "sites": [["Na", "4a", 0.1188, 0.0105, 0], ["Y", "4a", 0.0845, 0.6764, 0.4484], ["Se", "4a", 0.0816, 0.2651, 0.5027], ["Se", "4a", 0.2029, 0.4694, 0.9554], ["O", "4a", 0.0153, 0.1481, 0.7017], ["O", "4a", 0.0155, 0.4353, 0.5864], ["O", "4a", 0.028, 0.2186, 0.2267], ["O", "4a", 0.1732, 0.9059, 0.403], ["O", "4a", 0.1999, 0.6289, 0.7667], ["O", "4a", 0.215, 0.5482, 0.2451]], "relaxed_in": "r²SCAN", "starting_structure": "a measured one from the Crystallography Open Database"}, "ground_state": {"method": "r²SCAN", "program": "dft", "energy_above_hull_meV_per_atom": 0, "magnetic_order": "none"}, "run_times": {"this_property": ["r²SCAN relaxation in a fixed cell for the elastic constants, 7 runs (40 atoms, 36 k-points): from 1.8 min (3 steps) to 5.2 min (7 steps) on 4 vCPUs, summing to 22 min."]}}